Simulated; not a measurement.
{"formula": "AuAlSn", "space_group": "C2/m", "property": "relaxed structure and formation energy", "method": {"name": "r²SCAN", "program": "our DFT code", "known_error": "On alloys and other crystals with few anions or none in our tests, it missed measured formation enthalpies by 0.05 eV per atom and volumes by 1.5% on average. Its competing phases and elements may have used any of our builds. Put on one zero, their energies agreed within 0.13 meV per atom in nine of ten, but about one magnetic run in fifty ended in another state."}, "notes": ["DFT took every step of the relaxation. No distortion of lower symmetry was looked for, except any that an order of spins or orbitals brings, so the crystal may be unstable against one.", "The values with spin–orbit coupling rest on a further run, with no atom moved. All the others leave it out. In our tests on six compounds, our DFT code and VASP differed by 0.01 eV per atom on average in the coupling's effect on the formation energy.", "The hull is built from a list of measured and predicted phases of these elements, in the same method. Most of those were relaxed by a learned potential and then loosely by DFT, which in a few left the potential's cell as it was.", "In our tests the cohesive energies of 22 transition metals missed by 0.4 eV per atom on average, and a compound carries its elements' errors in proportion.", "The states at the Fermi level are averaged over about 0.1 eV.", "The formation energy is relative to fcc Au, fcc Al and grey Sn.", "Our list of phases has no other structure of this formula, so none was compared.", "r²SCAN puts grey tin, the reference for Sn, about 0.1 eV per atom too far below white tin, the metal (against the real difference in Mehl et al., arXiv:2010.07168). So a metal's formation energy can be about 0.1 eV too high for each Sn atom, as our fit to measured intermetallics also finds, with a wide scatter. That changes its energy above the hull only where elemental Sn is a competing phase."], "caution": "Some of these results are doubtful; see the notes after them.", "values": {"formation_energy_eV_per_atom": -0.177, "energy_above_hull_meV_per_atom": 112, "cohesive_energy_eV_per_atom": 3.6, "band_gap_eV": 0.0, "states_at_fermi_level_per_eV_per_atom": 0.29, "unenhanced_sommerfeld_coefficient_mJ_per_K2_per_mol_of_atoms": 0.68, "density_g_per_cm3": 9.19, "volume_Å3_per_atom": 20.64, "magnetic_order": "none", "formation_energy_with_spin_orbit_eV_per_atom": -0.2, "band_gap_with_spin_orbit_eV": 0.0, "states_at_fermi_level_with_spin_orbit_per_eV_per_atom": 0.29, "dimensions_of_bonding": 3, "is_polar": false, "nearest_neighbours_Å": {"Au–Al": 2.61, "Au–Sn": 2.91}, "neighbours": {"Au": "4 Al (2 at 2.61 and 2 at 2.63 Å) and 4 Sn (1 at 2.91, 1 at 2.92 and 2 at 3.03 Å)", "Al": "4 Au (2 at 2.61 and 2 at 2.63 Å), 2 Al at 2.69 and 2.77 Å and 2 Sn at 3.13 Å", "Sn": "4 Au (1 at 2.91, 1 at 2.92 and 2 at 3.03 Å), 2 Al at 3.13 Å and 3 Sn (2 at 3.17 and 1 at 3.27 Å)"}, "lowest_mixture_of_other_formulas": [{"formula": "AuAl2", "space_group": "Fm-3m", "share_of_atoms": 0.5, "formation_energy_eV_per_atom": -0.483, "structure_is_from": "the Materials Project"}, {"formula": "Au2Sn3", "space_group": "Pnma", "share_of_atoms": 0.417, "formation_energy_eV_per_atom": -0.115, "structure_is_from": "our own calculations"}, {"formula": "Sn", "share_of_atoms": 0.083}], "energy_above_that_mixture_meV_per_atom": 112, "lower_form_from_a_second_start": {"space_group": "C2/m", "cell": {"a": 6.615, "b": 5.416, "c": 7.102, "beta": 96.8}, "sites": [["Au", "4i", 0.2219, 0, 0.7864], ["Al", "4g", 0, 0.2535, 0], ["Sn", "4i", 0.2006, 0, 0.3756]]}}, "structure": {"cell": {"a": 6.727, "b": 5.457, "c": 6.975, "beta": 104.72}, "sites": [["Au", "4i", 0.1877, 0, 0.7826], ["Al", "4g", 0, 0.2538, 0], ["Sn", "4i", 0.2554, 0, 0.386]], "relaxed_in": "r²SCAN", "before_relaxation": {"source": "a calculated one from the Alexandria database", "space_group": "C2/m", "cell": {"a": 6.808, "b": 5.5, "c": 6.992, "beta": 104.64}, "sites": [["Au", "4i", 0.1872, 0, 0.781], ["Al", "4g", 0, 0.2545, 0], ["Sn", "4i", 0.2611, 0, 0.3828]]}}, "notes_on_the_results": {"notes": ["Started from a learned potential's guess instead, DFT relaxes the crystal into another form, with space group C2/m and 21.05 Å³ per atom, which is 11 meV per atom lower, and which the energy above the hull doesn't count.", "Neighbours in that form: Au has 4 Al (2 at 2.61 and 2 at 2.62 Å) and 4 Sn (1 at 2.89, 1 at 2.90 and 2 at 3.01 Å). Al has 4 Au (2 at 2.61 and 2 at 2.62 Å), 2 Al at 2.67 and 2.75 Å and 2 Sn at 3.15 Å. Sn has 4 Au (1 at 2.89, 1 at 2.90 and 2 at 3.01 Å), 2 Al at 3.15 Å and 3 Sn (2 at 3.26 and 1 at 3.36 Å).", "The other values and the later notes are of the crystal, and not of that form.", "No lower state came from starting with parallel spins."]}, "run_times": {"relaxation_and_ground_state": ["The learned potential PET-MAD, first guess at the structure, which DFT may not use (6 atoms): 15 s on 4 vCPUs (AMD EPYC).", "Our DFT code, r²SCAN single point, 10 runs (6 atoms): from 11 s (72 k-points, spin-polarised) to 29 s (720 k-points) on 4 vCPUs (Intel Xeon), summing to 3.0 min.", "Our DFT code, r²SCAN relaxation, 4 runs (6 atoms): from 14 s (324 k-points, 8 steps) to 22 s (768 k-points, 6 steps) on 16 vCPUs (Intel Xeon), summing to 69 s.", "Our DFT code, r²SCAN relaxation (6 atoms, 128 k-points, 4 steps): 15 s on 4 vCPUs (Intel Xeon).", "Our DFT code, r²SCAN single point with band energies (6 atoms, 405 k-points, bands at 501 k-points): 14 s on 16 vCPUs (Intel Xeon).", "Our DFT code, r²SCAN single point with density of states (6 atoms, 192 k-points, 1,536-point k-mesh for the density of states): 8 s on 16 vCPUs (Intel Xeon).", "Our DFT code, r²SCAN+SOC single point with density of states (6 atoms, 192 k-points, 1,536-point k-mesh for the density of states): 29 s on 16 vCPUs (Intel Xeon).", "Together these used 46 vCPU-minutes."]}}